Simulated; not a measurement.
{"series": "Splitting the dimer of MH2Cl, in the gas", "what_changes": "the central atom, M", "about": "These values are gathered from the members' own records, and the series may have further members that aren't given here. A pair of members is compared in the methods that have both. The methods disagree on it if two put it in opposite orders, each by more than any stated margin, and it's otherwise too close to tell if one is within that margin. Signs are counted likewise. A percentage is null where the mean size is within the margin. Agreement between methods doesn't show that they're right.", "quantities": [{"quantity": "the reaction's enthalpy at 298 K, in kJ/mol", "methods_and_checks": ["Single points, in Gaussian bases, on PBE0-D3(BJ) structures, with shared vibrational and spin–orbit terms. CCSD(T) is in a triple-zeta basis, with MP2's correction to quadruple zeta. A member may never have been made. The check that follows covers only the members that are marked as within it. On 20 measured enthalpies of splitting dimers (halides of Li, Na, K, Al, Ga, In, Sn and Fe, and Al2Me6), ωB97M-V is off by a mean of 5 kJ/mol (3.1%), and passes the marks that were set beforehand."], "members": [{"member": "AlH2Cl", "note": "The dimer is bridged by 1 H and 1 Cl.", "ωB97M-V": 122.7, "PBE0-D3(BJ)": 133.5, "r²SCAN-D4": 134.5, "ωB97M(2)": 122.7, "CCSD(T)": 125.1}, {"member": "GaH2Cl", "note": "The dimer is bridged by 2 Cl.", "ωB97M-V": 105.5, "PBE0-D3(BJ)": 108.1, "r²SCAN-D4": 112.4, "ωB97M(2)": 107.1, "CCSD(T)": 106.6}, {"member": "InH2Cl", "note": "The dimer is bridged by 2 Cl.", "ωB97M-V": 131.2, "PBE0-D3(BJ)": 128.6, "r²SCAN-D4": 135.3, "ωB97M(2)": 133.5, "CCSD(T)": 132.0}], "agreement": {"margin": 4.0, "all methods": {"on_each_member's_sign": {"agree": 3, "disagree": 0}, "on_each_pair's_order": {"agree": 2, "disagree": 1}}, "PBE0-D3(BJ) against ωB97M-V": {"on_each_member's_sign": {"agree": 3, "disagree": 0}, "on_each_pair's_order": {"agree": 2, "disagree": 1}, "mean_difference": 3.6, "mean_absolute_difference_as_percent_of_the_mean_size": 4.5, "mean_absolute_difference_in_changes_between_members_as_percent_of_their_mean_size": 52.1}, "r²SCAN-D4 against ωB97M-V": {"on_each_member's_sign": {"agree": 3, "disagree": 0}, "on_each_pair's_order": {"agree": 2, "disagree": 0, "too_close_to_tell": 1}, "mean_difference": 7.6, "mean_absolute_difference_as_percent_of_the_mean_size": 6.3, "mean_absolute_difference_in_changes_between_members_as_percent_of_their_mean_size": 30.0}, "ωB97M(2) against ωB97M-V": {"on_each_member's_sign": {"agree": 3, "disagree": 0}, "on_each_pair's_order": {"agree": 3, "disagree": 0}, "mean_difference": 1.3, "mean_absolute_difference_as_percent_of_the_mean_size": 1.1, "mean_absolute_difference_in_changes_between_members_as_percent_of_their_mean_size": 8.9}, "CCSD(T) against ωB97M-V": {"on_each_member's_sign": {"agree": 3, "disagree": 0}, "on_each_pair's_order": {"agree": 3, "disagree": 0}, "mean_difference": 1.43, "mean_absolute_difference_as_percent_of_the_mean_size": 1.2, "mean_absolute_difference_in_changes_between_members_as_percent_of_their_mean_size": 6.2}}}]}